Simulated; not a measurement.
{"material": "amorphous Si₅₇Zr₂₂Mg₂₁ oxynitride with 5% N", "family": "silicate glasses and oxynitrides", "design": {"base": "Si", "second": "Mg", "second_percent": 21, "third": "Zr", "third_percent": 22, "fourth": null, "fourth_percent": 0, "nitrogen": 5}, "nominal_atomic_percent": {"Mg": 7.65, "N": 3.18, "O": 60.41, "Si": 20.75, "Zr": 8.01}, "method": "One cell of this glass, which learned potentials quenched from the melt and DFT then relaxed. One cell's values scatter about the glass's. Springs kept the hot anions from pairing. So fast a quench leaves more disorder than a real glass has, and the composition may really crystallise or unmix. VASP then calculated the cells in r²SCAN+rVV10 at one k-point, without spin. A cell counts as relaxed if no force is over 0.15 eV/Å. A learned potential proposes how the ions follow a strain or a field, and directions in which it slides are pinned. That can leave one cell's modulus a fifth too high. The moduli are Voigt's averages, an upper bound. Neighbours are counted within 1.32 times the cation's usual distance to its three nearest anions, and their means are over the cations. The mean bond length averages each kind of bond's median. The formation energy is from the elements' crystals and molecules, whose runs had their own cutoff and k-meshes, with no correction. The electrons' responses are plain r²SCAN's. The spectrum is of independent electrons on a finer mesh, with the empty bands raised by HSE06's shift. Tauc's line is fitted where α is 30,000 to 200,000 per cm, and no gap is given where it ends well below the cells' lowest transitions. The index is at 633 nm, from ε∞ in a finite field, with that spectrum's dispersion.", "check_against_measurements": {"summary": "Against measurements on dense films and bulk glasses of oxides and oxynitrides, this method's mean error, and its root-mean-square error in a change, were: density 1% low and 5% (45 cases); Young's modulus 18% low and 21% (29 cases); index 1% high and 3% (34 cases); dielectric constant κ 3% low and 37% (76 cases); Tauc gap 13% low and 23% (31 cases, and 1 with no value). Over amorphous materials of all sorts, they were 1% high and 2% for 50 bond lengths, and 1% high and 13% for 53 coordination numbers. No formation energy or thermal conductivity was compared.", "properties": {"density": {"bar": "met", "least_change_taken_as_resolved": "12%"}, "Young's modulus": {"bar": "missed, with an error in a change of 21% (23% among films), against a bar of 11% and 64% for predicting no change", "least_change_taken_as_resolved": "26%"}, "refractive index": {"bar": "missed, with an error in a change of 4.1% among films, against a bar of 3.5% and 19% for predicting no change", "least_change_taken_as_resolved": "7%"}, "dielectric constant κ": {"bar": "missed, with an error in a change of 37% (45% among films), against a bar of 15% and 90% for predicting no change", "least_change_taken_as_resolved": "57%"}, "Tauc gap": {"bar": "missed, with an error in a change of 23%, against a bar of 9% and 39% for predicting no change", "least_change_taken_as_resolved": "26%"}, "mean bond length": {"bar": "missed, with an error in a change of 2.7% among films, against a bar of 2% and 22% for predicting no change", "least_change_taken_as_resolved": "4%"}, "mean coordination number": {"bar": "missed, with an error in a change of 13% (15% among films), against a bar of 10% and 69% for predicting no change", "least_change_taken_as_resolved": "17%"}}}, "atoms_in_the_cell": {"Mg": 7, "N": 2, "O": 60, "Si": 20, "Zr": 8}, "density_g_per_cm3": 3.262, "youngs_modulus_gpa": 92.807, "mean_coordination": 4.6, "mean_bond_length_angstrom": 1.858, "formation_energy_ev_per_atom": -3.061, "static_dielectric_constant": 8.723, "refractive_index": 1.717, "tauc_gap_ev": 5.431, "bulk_modulus_gpa": 66.808, "shear_modulus_gpa": 36.582, "electronic_dielectric_constant": 2.888, "hse06_gap_between_levels_at_gamma_ev": 5.151, "failures": [], "structure_from_the_learned_potential": {"cubic_cell_side_angstrom": 10.88, "positions_angstrom": {"Mg": [[7.058, 4.15, 5.437], [5.948, 4.594, 8.413], [5.365, 7.15, 9.654], [5.717, 6.093, 3.373], [6.016, 0.759, 5.85], [8.499, 9.414, 6.298], [0.43, 3.181, 9.518]], "N": [[8.027, 7.308, 6.038], [10.156, 3.138, 5.162]], "O": [[4.443, 3.065, 9.126], [1.139, 10.228, 3.25], [10.453, 5.264, 7.046], [5.904, 4.178, 3.734], [10.65, 9.365, 8.934], [4.705, 6.839, 2.017], [7.947, 2.552, 9.627], [7.653, 3.655, 1.047], [3.485, 9.23, 2.327], [1.09, 3.445, 2.335], [0.955, 1.473, 9.908], [9.859, 5.698, 2.073], [8.666, 9.502, 2.018], [1.603, 7.67, 3.415], [7.938, 5.264, 9.854], [8.237, 1.065, 1.201], [7.753, 1.879, 5.525], [4.402, 8.429, 10.806], [1.938, 9.982, 10.622], [10.198, 2.79, 7.853], [6.572, 9.774, 5.965], [3.076, 3.628, 0.494], [3.566, 1.65, 7.081], [8.286, 8.546, 8.209], [5.096, 6.658, 5.243], [6.062, 9.087, 1.852], [9.976, 7.582, 4.3], [10.234, 6.733, 9.06], [3.61, 2.799, 2.867], [10.842, 7.819, 0.306], [3.301, 6.028, 7.05], [2.152, 1.243, 1.331], [5.348, 4.381, 6.56], [4.839, 8.449, 8.198], [4.875, 1.934, 4.799], [10.661, 0.067, 0.953], [8.572, 10.181, 10.326], [7.847, 4.188, 7.319], [2.869, 9.305, 4.96], [3.38, 4.504, 4.896], [1.166, 7.568, 6.062], [0.437, 10.005, 5.772], [6.517, 6.511, 8.114], [2.395, 9.618, 7.535], [8.852, 0.091, 7.72], [8.71, 2.657, 3.155], [0.661, 5.472, 4.478], [4.311, 0.378, 9.266], [4.56, 5.39, 9.791], [1.501, 1.408, 4.801], [2.018, 4.522, 9.238], [1.77, 7.532, 9.062], [7.797, 7.381, 0.708], [9.984, 4.114, 10.657], [8.488, 5.224, 4.387], [7.471, 7.431, 3.336], [6.116, 1.598, 7.683], [1.514, 3.742, 6.703], [6.157, 1.944, 2.478], [9.81, 0.54, 4.348]], "Si": [[8.522, 6.828, 4.507], [10.766, 3.691, 6.601], [7.628, 2.315, 1.946], [5.136, 2.786, 3.433], [0.618, 7.056, 4.527], [1.205, 0.471, 0.217], [9.11, 1.988, 4.619], [1.781, 9.153, 6.183], [9.106, 10.621, 0.915], [9.077, 9.799, 8.856], [2.325, 9.123, 3.405], [4.593, 1.636, 8.327], [3.502, 4.196, 9.931], [0.527, 0.169, 4.504], [4.265, 5.376, 5.907], [0.321, 8.012, 9.636], [2.436, 2.776, 1.726], [8.398, 3.828, 10.48], [4.617, 8.342, 1.541], [7.503, 8.374, 1.949]], "Zr": [[8.211, 2.138, 7.746], [8.536, 6.238, 7.799], [2.903, 2.622, 5.504], [5.976, 7.976, 6.657], [10.446, 4.302, 3.314], [1.512, 5.903, 7.776], [3.369, 9.519, 9.295], [9.476, 6.333, 0.306]]}}, "structure_relaxed_by_dft": {"cubic_cell_side_angstrom": 10.763, "positions_angstrom": {"Mg": [[6.924, 4.086, 5.399], [5.899, 4.604, 8.369], [5.734, 7.084, 9.792], [5.563, 5.999, 3.372], [5.958, 0.706, 5.806], [8.566, 9.305, 6.072], [0.431, 3.2, 9.435]], "N": [[7.927, 7.162, 5.879], [10.054, 3.068, 5.06]], "O": [[4.44, 3.114, 9.069], [0.994, 10.08, 3.198], [10.327, 5.296, 6.755], [5.804, 4.098, 3.703], [10.67, 9.378, 8.805], [4.563, 6.81, 2.058], [7.825, 2.49, 9.554], [7.456, 3.586, 1.074], [3.361, 9.235, 2.201], [0.974, 3.302, 2.181], [1.033, 1.479, 9.74], [9.713, 5.74, 1.959], [8.594, 9.321, 1.928], [1.608, 7.542, 3.299], [7.779, 5.186, 9.764], [8.014, 0.97, 1.137], [7.604, 1.9, 5.473], [4.427, 8.33, 10.698], [1.788, 9.764, 10.496], [10.064, 2.858, 7.789], [6.621, 9.66, 5.796], [3.145, 3.595, 0.573], [3.448, 1.658, 7.097], [8.419, 8.373, 8.003], [4.977, 6.622, 5.21], [5.965, 9.048, 1.899], [9.883, 7.464, 4.197], [10.19, 6.322, 8.97], [3.461, 2.741, 2.956], [10.646, 7.925, 0.301], [3.221, 6.067, 7.113], [2.209, 1.152, 1.29], [5.235, 4.368, 6.547], [5.137, 8.573, 8.201], [4.781, 1.896, 4.834], [10.504, 0.146, 0.889], [8.488, 10.027, 10.12], [7.75, 4.127, 7.232], [2.82, 9.224, 4.834], [3.277, 4.516, 4.899], [1.18, 7.413, 5.938], [0.411, 9.831, 5.768], [6.506, 6.474, 8.02], [2.515, 9.4, 7.404], [8.808, 0.089, 7.55], [8.574, 2.514, 3.086], [0.649, 5.311, 4.261], [4.214, 0.44, 9.307], [4.608, 5.428, 9.803], [1.451, 1.345, 4.782], [2.018, 4.551, 9.255], [1.843, 7.57, 9.15], [7.526, 7.357, 0.49], [9.836, 4.019, 10.634], [8.383, 5.084, 4.235], [7.377, 7.259, 3.181], [6.022, 1.536, 7.637], [1.488, 3.739, 6.715], [5.979, 1.838, 2.472], [9.606, 0.436, 4.4]], "Si": [[8.433, 6.691, 4.361], [10.638, 3.693, 6.482], [7.439, 2.214, 1.92], [5.014, 2.715, 3.453], [0.631, 6.889, 4.403], [1.184, 0.51, 0.198], [8.968, 1.934, 4.582], [1.789, 8.982, 6.086], [8.963, 10.476, 0.838], [9.085, 9.678, 8.668], [2.237, 9.032, 3.304], [4.517, 1.662, 8.304], [3.527, 4.248, 9.908], [0.463, 0.125, 4.5], [4.13, 5.383, 5.949], [0.779, 8.553, 9.9], [2.401, 2.712, 1.715], [8.254, 3.769, 10.421], [4.532, 8.301, 1.553], [7.37, 8.257, 1.851]], "Zr": [[8.114, 2.1, 7.675], [8.526, 6.122, 7.684], [2.813, 2.622, 5.498], [6.023, 7.878, 6.524], [10.216, 4.224, 3.127], [1.372, 5.948, 7.865], [3.593, 9.344, 9.105], [9.39, 6.355, 0.153]]}}, "run_times": ["melt and quench on the learned potential PET-MAD-S 1.6 (with VASP's single points, to correct its pressure), 6 runs (97 to 104 atoms): 5,124 to 6,681 s each on 4 vCPUs (AMD EPYC, Intel Xeon).", "r²SCAN+rVV10 relaxation in VASP, 6 runs (97 to 104 atoms): 187 to 1,263 s each on 16 vCPUs (AMD EPYC, Intel Xeon).", "r²SCAN response to a field in VASP, 4 runs (97 to 101 atoms): 1,317 to 1,796 s each on 16 vCPUs (AMD EPYC).", "r²SCAN+rVV10 force constants in VASP, 4 runs (97 to 101 atoms): 469 to 1,037 s each on 16 vCPUs (AMD EPYC, Intel Xeon).", "r²SCAN+rVV10 elastic constants in VASP, 6 runs (97 to 104 atoms): 626 to 1,644 s each on 16 vCPUs (AMD EPYC, Intel Xeon).", "HSE06 levels in VASP, 4 runs (97 to 101 atoms): 158 to 288 s each on 16 vCPUs (AMD EPYC).", "r²SCAN optical spectrum in VASP, 4 runs (97 to 101 atoms): 516 to 849 s each on 16 vCPUs (AMD EPYC, Intel Xeon)."]}